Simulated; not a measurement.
{"formula": "Sr3ZnPtO6", "space_group": "R-3c", "property": "relaxed structure and formation energy", "method": {"name": "r²SCAN", "program": "dft", "known_error": "On oxides and halides in our tests, it missed measured formation enthalpies by 0.07 eV per atom and volumes by 1% on average. Its competing phases and elements may have used one too. Put on one zero, their energies agreed within 0.13 meV per atom in nine of ten, but about one magnetic run in fifty ended in another state."}, "notes": ["A learned potential took the relaxation's first steps, and DFT finished it. No distortion of lower symmetry was looked for, except any that an order of spins or orbitals brings, so the crystal may be unstable against one.", "The values with spin–orbit coupling rest on a further run, with no atom moved. All the others leave it out.", "The hull is built from a list of measured and predicted phases of these elements, in the same method. Most of those were relaxed by a learned potential and then loosely by DFT, which in a few left the potential's cell as it was.", "In our tests the cohesive energies of 22 transition metals missed by 0.4 eV per atom on average, and a compound carries its elements' errors in proportion.", "The formation energy is relative to fcc Sr (ferromagnetic in r²SCAN, unlike the real metal; the moments lower that metal by about 8 meV per Sr atom), hcp Zn, fcc Pt and O₂ molecules.", "Our list of phases has no other structure of this formula, so none was compared.", "In our tests on compounds of Rh, Ir, Pd, Pt or Au with oxygen or a halogen, the gap in r²SCAN was typically 30 to 50% narrower than HSE06's, which may itself be too wide."], "values": {"formation_energy_eV_per_atom": -2.246, "energy_above_hull_meV_per_atom": 0, "cohesive_energy_eV_per_atom": 4.94, "band_gap_eV": 3.09, "gap_is_direct": false, "least_direct_gap_eV": 3.14, "density_g_per_cm3": 6.87, "volume_Å3_per_atom": 13.6, "magnetic_order": "none", "formation_energy_with_spin_orbit_eV_per_atom": -2.253, "band_gap_with_spin_orbit_eV": 3.02, "least_direct_gap_with_spin_orbit_eV": 3.07, "dimensions_of_bonding": 3, "is_polar": false, "nearest_neighbours_Å": {"Pt–O": 2.03, "Zn–O": 2.19, "Sr–O": 2.47}, "neighbours": {"Sr": "8 O at 2.47 to 2.71 Å", "Zn": "6 O at 2.19 Å [ZnO₆ trigonal prism]", "Pt": "6 O at 2.03 Å [PtO₆ octahedron, angles 84 to 96°]", "O": "1 Pt at 2.03 Å, 1 Zn at 2.19 Å (Pt–O–Zn 83°) and 4 Sr at 2.47 to 2.71 Å"}, "shortest_distances_of_other_pairs_Å": {"Zn–Pt": 2.81, "Sr–Pt": 3.2, "Sr–Zn": 3.5, "Sr–Sr": 3.59}, "lowest_mixture_of_other_formulas": [{"formula": "Sr4PtO6", "space_group": "R-3c", "share_of_atoms": 0.667, "formation_energy_eV_per_atom": -2.488, "structure_is_from": "the Materials Project"}, {"formula": "ZnO", "space_group": "P6_3mc", "share_of_atoms": 0.182, "formation_energy_eV_per_atom": -1.636, "structure_is_from": "the Materials Project"}, {"formula": "SrPtO3", "space_group": "Cmcm", "share_of_atoms": 0.151, "formation_energy_eV_per_atom": -1.721, "structure_is_by_analogy": true}], "energy_above_that_mixture_meV_per_atom": -29}, "measured": ["Measured at an unlisted temperature: a = 9.627 Å and c = 11.229 Å (Acta Crystallographica C, 2001; COD 2011855). The relaxed volume is 0.4% smaller. In the measured cell, the relaxed fractional coordinates put every atom within 0.01 Å of its measured place.", "The measured Debye temperature is 396 K, from the low-temperature heat capacity (McClarty et al., arXiv:1610.00038, 2016).", "Measured: volume 13.65 Å³/atom (293 K, diffraction)."], "structure": {"cell": {"a": 9.602, "c": 11.245}, "sites": [["Sr", "18e", 0.3644, 0, 0.25], ["Zn", "6a", 0, 0, 0.25], ["Pt", "6b", 0, 0, 0], ["O", "36f", 0.0202, 0.1727, 0.3861]], "relaxed_in": "r²SCAN", "before_relaxation": {"source": "a measured one from the Crystallography Open Database", "space_group": "R-3c", "cell": {"a": 9.627, "c": 11.229}, "sites": [["Sr", "18e", 0.3642, 0, 0.25], ["Zn", "6a", 0, 0, 0.25], ["Pt", "6b", 0, 0, 0], ["O", "36f", 0.0203, 0.1731, 0.3865]]}}, "notes_on_the_results": {"notes": ["Through its 8 O, Sr shares faces with 4 Sr and 2 Pt, edges with 4 Sr and 3 Zn, and corners with 4 Sr, 2 Zn and 2 Pt. Through its 6 O, Zn shares faces with 2 Pt, edges with 9 Sr, and corners with 6 Sr. Through its 6 O, Pt shares faces with 6 Sr and 2 Zn, and corners with 6 Sr.", "The relaxed crystal is itself among the listed phases, one from the Materials Project, and the Materials Project or the COD lists a sample in its space group.", "No moments survive from a start with parallel spins.", "The band gap is indirect, from the zone-boundary point k = (0.5, 0.5, 0) to a point near k = (0.33, 0, 0.58). The least direct gap lies at the zone-boundary point k = (0.5, 0.5, 0). Here k is in the reciprocal axes of the conventional cell."]}, "run_times": {"relaxation_and_ground_state": ["The learned potential PET-MAD, first guess at the structure, which DFT may not use (22 atoms): 12 s on 4 vCPUs (Intel Xeon).", "r²SCAN single point, 3 runs (22 atoms): from 7 s (3×3×3 k-mesh) to 19 s (32 k-points, spin-polarised) on 4 vCPUs (AMD EPYC), summing to 39 s.", "r²SCAN relaxation (22 atoms, 32 k-points, 5 steps): 14 s on 4 vCPUs (AMD EPYC).", "r²SCAN single point with band energies (22 atoms, 32 k-points, bands at 43 k-points): 9 s on 16 vCPUs (AMD EPYC).", "r²SCAN single point with band energies, 2 runs (22 atoms, 32 k-points): 11 s (bands at 19 k-points) and 17 s (bands at 30 k-points) on 4 vCPUs (AMD EPYC).", "r²SCAN+SOC single point with band energies (22 atoms, 3×3×3 k-mesh, bands at 10 k-points): 13 s on 16 vCPUs (AMD EPYC).", "Together these used 12 vCPU-minutes."]}}